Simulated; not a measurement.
{"formula": "RbNa2UBr6", "space_group": "R3", "property": "magnetic ordering temperature, exchange couplings and magnons", "method": {"name": "r²SCAN+U (U = 1 eV on uranium) fit to collinear orders' energies, with a classical Monte Carlo", "program": "The DFT code and UppASD 6.0.2", "known_error": "Our tests had too few crystals with such spins to give its error."}, "notes": ["These values belong to the calculated collinear order, which may well not be the real one, and another order would have others.", "The couplings are from the energies of collinear orders, with the relaxed crystal held. 10 runs were made, in cells of up to 40 atoms. The k-meshes have 8 to 18 points.", "The remaining notes are on the crystal's structure and ground state.", "The ground state's moments on uranium are the spins alone, without the orbital moments that spin–orbit coupling brings. The real moments on uranium, and their order, may be quite different, or they may vanish.", "In our tests on UO₂, CeO₂ and CeF₃, the gap in r²SCAN+U was about 1 to 3 eV too narrow (against the measured gaps in Chen and Kaltsoyannis, J. Phys. Chem. C 126, 11426, 2022; Lukens et al., Chemical Science, 2023; and Itoh et al., Journal of Luminescence, 2009).", "With spin–orbit coupling a gap in r²SCAN+U is usually too narrow, so it needn't be nearer the real one than the gap without.", "r²SCAN+U can choose the wrong magnetic order, or give one to a crystal that really has none."], "caution": "Some of these results are doubtful; see the notes after them.", "structure": {"cell": {"a": 7.669, "c": 20.801}, "sites": [["Rb", "3a", 0, 0, 0], ["Na", "3a", 0, 0, 0.2029], ["Na", "3a", 0, 0, 0.7172], ["U", "3a", 0, 0, 0.5226], ["Br", "9b", 0.0017, 0.3271, 0.1203], ["Br", "9b", 0.0871, 0.7382, 0.2819]], "relaxed_in": "r²SCAN+U (U = 1 eV on uranium)", "starting_structure": "a calculated one from the Alexandria database"}, "values": {"curie_temperature_K": null}, "ground_state": {"method": "r²SCAN+U", "program": "dft", "energy_above_hull_meV_per_atom": 34, "magnetic_order": "ferromagnetic", "kind_of_order_is_decided_in_this_method": false}, "notes_on_the_results": {"notes": ["Because of the f moments of U, none of the figures below is given as a value.", "They are fitted to E = −Σ J e·e over pairs of unit vectors, so a positive J favours parallel spins. There are 2 couplings, out to 8.2 Å, which take in those of longer bonds. The fit misses the energies by 0.00 meV per spin, where those energies span 0.05 meV per spin. The spins are U 3.0 μB, by the orders' net moments. Spin–orbit coupling is left out, and the functional describes the f moments of U badly, so what follows may be far from the truth.", "No coupling reaches 0.01 meV, so its spins are as good as free, and there are no values.", "The remaining notes are on the crystal's structure and ground state.", "The magnetic order is undecided, since the lowest states are too close to rank with confidence. The spins lie 7.7 Å or more apart and hardly couple, so they would be paramagnetic at all but the lowest temperatures.", "The gap depends on the order: in r²SCAN+U and on the same k-points, another state, with opposed spins and no net moment, has a gap that is 0.05 eV wider."]}, "run_times": {"this_property": ["r²SCAN+U single point, 8 runs (spin-polarised): from 49 s (20 atoms, 18 k-points) to 3.7 min (40 atoms, 12 k-points) on 16 vCPUs (Intel Xeon), summing to 13 min.", "r²SCAN+U single point, 2 runs (20 atoms, 16 k-points, spin-polarised): 54 to 64 s each on 4 vCPUs (Intel Xeon).", "Together these used 3.5 vCPU-hours."]}}